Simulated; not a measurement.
{"formula": "RuAsS", "space_group": "P2_1/c", "property": "spin–orbit splittings at the band edges", "method": {"name": "r²SCAN with spin–orbit coupling", "program": "dft", "known_error": "In our tests on 11 semiconductors with no atom heavier than tellurium, r²SCAN's split-off energies were typically 5% under the measured ones (in Carrier and Wei, arXiv:cond-mat/0403409), while its gaps are usually too narrow, and its spin splittings have had only one test against measurement (Sakano et al., arXiv:1205.3005)."}, "notes": ["The bands, and so the gap, were made self-consistent with spin–orbit coupling, with no atom moved.", "The crystal has an inversion, which with time reversal keeps every level twofold, so no band's spins are split.", "Coordinates of k are in the reciprocal axes of the conventional cell."], "structure": {"cell": {"a": 5.924, "b": 5.91, "c": 5.97, "beta": 111.15}, "sites": [["Ru", "4e", 0.216, 0.0052, 0.2036], ["As", "4e", 0.35, 0.6259, 0.1283], ["S", "4e", 0.1573, 0.126, 0.815]], "relaxed_in": "r²SCAN", "starting_structure": "a calculated one from the Materials Project"}, "values": {"r²SCAN_gap_without_the_coupling_eV": 1.02, "r²SCAN_gap_with_the_coupling_eV": 1.01, "valence_top_at": "near k = (0.46, 0, −0.21)", "conduction_bottom_at": "Γ", "valence_spin_splitting_meV": 0, "valence_spin_splitting_coefficient_α_eV_Å": 0, "conduction_spin_splitting_meV": 0, "conduction_spin_splitting_coefficient_α_eV_Å": 0}, "measured": ["Measured: optical gap 1.2 eV (arsenopyrite type, 298 K, approximate, diffuse reflectance)."], "ground_state": {"method": "r²SCAN", "program": "dft", "energy_above_hull_meV_per_atom": 0, "magnetic_order": "none"}, "notes_on_the_results": {"notes": ["Without the coupling, neither edge is a threefold level that lies clear of the other bands, so no split-off energy is given.", "The remaining notes are on the crystal's structure and ground state.", "At its size, the gap in r²SCAN is typically 20 to 40% too narrow, by our tests, and can be under half the real one."]}, "run_times": {"this_property": ["r²SCAN+SOC single point with band energies (12 atoms, 48 k-points, with a search for the band edges over many further k-points): 13 s on 16 vCPUs (AMD EPYC)."]}}